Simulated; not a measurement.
{"formula": "Ca2Pd3CuSb4", "space_group": "P-4m2", "property": "Bader charges", "method": {"name": "r²SCAN, with Bader's analysis of the density", "program": "our DFT code", "known_error": "In our tests on over 100 crystals, our DFT code's and VASP's mean charges of an element differed by 0.01 e in the median, and by about 0.3 e at most, in perchlorates, where our DFT code's match a calculation with all the electrons."}, "notes": ["Sites are numbered by element in the order of the structure's list, and are given only where an element's atoms differ by 0.05 e or more.", "A Bader charge is not an oxidation state: in a salt it's usually smaller, and in an alloy it also counts how the atoms share the space.", "Our own script averages the atoms' charges, and gives any maximum of the density on a bond between two like atoms of a non-metal or metalloid to those atoms.", "Electrons between the atoms, as in an electride, count as an atom's unless the density has a maximum there.", "The values leave out spin–orbit coupling."], "values": {"mean_charges_e": {"Ca": 1.46, "Pd": -0.75, "Cu": -0.06, "Sb": -0.16}, "charges_of_unlike_sites_e": {"Pd1": -0.65, "Pd2": -0.8, "Sb1": 0.08, "Sb2": 0.08, "Sb3": -0.4}, "mean_basin_volumes_Å3": {"Ca": 15.2, "Pd": 23.1, "Cu": 16.4, "Sb": 26.9}}, "structure": {"cell": {"a": 4.492, "c": 11.085}, "sites": [["Ca", "2g", 0, 0.5, 0.2326], ["Pd", "1a", 0, 0, 0], ["Pd", "2g", 0, 0.5, 0.6356], ["Cu", "1b", 0.5, 0.5, 0], ["Sb", "1c", 0.5, 0.5, 0.5], ["Sb", "1d", 0, 0, 0.5], ["Sb", "2g", 0, 0.5, 0.8705]], "relaxed_in": "r²SCAN", "starting_structure": "a calculated one from the Alexandria database"}, "ground_state": {"method": "r²SCAN", "program": "our DFT code", "energy_above_hull_meV_per_atom": 43, "magnetic_order": "none"}, "run_times": {"this_property": ["Our DFT code, r²SCAN single point with Bader charges (10 atoms, 384 k-points): 53 s on 4 vCPUs (AMD EPYC)."]}}